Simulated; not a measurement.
{"formula": "Eu3Os2O10", "space_group": "C2/m", "property": "band gap", "method": {"name": "HSE06, without phonons or spin–orbit coupling", "program": "dft", "known_error": "We have no test on trivalent europium, whose empty 4f level may set the gap, and in our tests on three chalcogenides of divalent europium, whose gaps start from 4f levels, HSE06 was 1 to 1.5 eV narrower than the measured gap."}, "notes": ["The least direct gap is taken within one spin.", "HSE06's band edges were sought on its k-mesh, at points where the ground state's bands lie at or near their edges, and where its own levels pointed to a narrower gap. So a place that symmetry doesn't fix is usually taken from those bands, and is only rough.", "HSE06 with spin–orbit coupling isn't set up here for magnets.", "Spin–orbit coupling, which is left out, splits a partly filled f shell, and may change this gap markedly.", "Coordinates of k are in the reciprocal axes of the conventional cell.", "The remaining notes are on the crystal's structure and ground state.", "r²SCAN can make the volume of a compound of divalent Eu 5% too small. It also binds trivalent Eu too weakly, by about 0.6 eV for each Eu atom beyond its usual error, in our test against measurement.", "r²SCAN can choose the wrong magnetic order in a metal."], "caution": "Some of these results are doubtful; see the notes after them.", "structure": {"cell": {"a": 7.718, "b": 7.769, "c": 6.892, "beta": 114.99}, "sites": [["Eu", "2a", 0, 0, 0], ["Eu", "4h", 0, 0.2572, 0.5], ["Os", "4i", 0.366, 0, 0.8236], ["O", "4i", 0.0946, 0, 0.7189], ["O", "4i", 0.3273, 0, 0.5261], ["O", "4i", 0.3512, 0, 0.1008], ["O", "8j", 0.1319, 0.2617, 0.2086]], "relaxed_in": "r²SCAN", "starting_structure": "a guess, made by putting other elements into another crystal's structure, and relaxing or resizing it with learned potentials"}, "values": {"band_gap_eV": 0.48, "gap_type": "indirect", "valence_top_at": "zone-boundary point k = (1, 0, −0.5)", "conduction_bottom_at": "near k = (0, 0.8, 0)", "least_direct_gap_eV": 0.59, "least_direct_gap_at": "zone-boundary point k = (0, 1, 0)", "band_gap_with_spin_orbit_eV": null}, "ground_state": {"method": "r²SCAN", "program": "dft", "energy_above_hull_meV_per_atom": 12, "band_gap_eV": 0.0, "band_gap_with_spin_orbit_eV": 0.0, "magnetic_order": "ferromagnetic", "kind_of_order_is_decided_in_this_method": false}, "notes_on_the_results": {"notes": ["Both edges belong to the majority spin.", "HSE06's state is the lower of two that were found with the d or f orbitals filled differently, by 3 meV per atom.", "The remaining notes are on the crystal's structure and ground state.", "Its Eu has a moment of about 6 μB, which marks it as trivalent, or nearly so. The real trivalent ion has no moment in its ground state, since its orbital moment, which is left out here, cancels its spin. r²SCAN also puts its one empty majority-spin 4f level at or just above the Fermi level, which closes any real gap or makes it far too narrow.", "The magnetic order is undecided, since the lowest states are too close to rank with confidence.", "r²SCAN puts europium's filled 4f states too high, which often closes a gap, and then makes its magnetic order unreliable. In that functional the crystal's electrons nearly fill whole bands, so the real one may well be a semiconductor."]}, "run_times": {"this_property": ["HSE06 single point with band energies, 3 runs (15 atoms, 100 k-points, spin-polarised): from 2.2 min to 3.7 min (both of those: bands at 14 k-points) on 16 vCPUs (Intel Xeon), summing to 8.9 min.", "PBEsol+U single point, 2 runs (15 atoms, 18 k-points, spin-polarised): 10 to 19 s each on 4 vCPUs (Intel Xeon).", "PBEsol+U search for the lowest filling of the orbitals (15 atoms, 18 k-points, spin-polarised, light settings): 4.3 min on 4 vCPUs (Intel Xeon).", "Together these used 2.7 vCPU-hours."]}}